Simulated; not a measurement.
{"material": "amorphous Ge₂₉Sb₇Te₆₄", "family": "selector and phase-change alloys", "design": {"base": "Te", "second": "Ge", "second_percent": 29, "third": "Sb", "third_percent": 7, "fourth": null, "fourth_percent": 0}, "nominal_atomic_percent": {"Ge": 29.0, "Sb": 7.0, "Te": 64.0}, "method": "One cell of this glass, which learned potentials quenched from the melt and DFT then relaxed. One cell's values scatter about the glass's. The melts were cooled under a load, which was chosen to bring six trial glasses near their measured densities. So fast a quench leaves more disorder than a real glass has, and the composition may really crystallise or unmix. VASP then calculated the cells in r²SCAN+rVV10 at one k-point, without spin. A cell counts as relaxed if no force is over 0.15 eV/Å. A learned potential proposes how the ions follow a strain or a field, and directions in which it slides are pinned. That can leave one cell's modulus a fifth too high. The moduli are Voigt's averages, an upper bound. Neighbours are counted within 0.4 Å of the sum of their covalent radii but not across four-membered rings, and their means are over the atoms. The mean bond length averages each kind of bond's median. The formation energy is from the elements' crystals and molecules, whose runs had their own cutoff and k-meshes, with no correction. The electrons' responses are plain r²SCAN's. The spectrum is of independent electrons on a finer mesh, with the empty bands raised by HSE06's shift. Tauc's line is fitted where α is 100,000 to 400,000 per cm. The index is at 1550 nm, from that spectrum alone. The index leaves out the defects' absorption, below the Tauc gap or under 0.25 eV in r²SCAN. A nearly gapless cell's index can be a fifth from the others'.", "check_against_measurements": {"summary": "Against measurements on chalcogenide films and glasses, this method's mean error, and its root-mean-square error in a change, were: density 3% low and 4% (32 cases, and 1 with no value); Young's modulus 14% low and 20% (32 cases); index 7% high and 11% (18 cases); dielectric constant κ 4% high and 24% (8 cases, and 2 with no value); Tauc gap 22% low and 29% (27 cases). Over amorphous materials of all sorts, they were 1% high and 2% for 50 bond lengths, and 1% high and 13% for 53 coordination numbers. Between like materials the Tauc gap did no better than predicting no change. There were too few cases to judge dielectric constant κ. No formation energy or thermal conductivity was compared.", "properties": {"density": {"bar": "met", "least_change_taken_as_resolved": "10%"}, "Young's modulus": {"bar": "missed, with an error in a change of 20%, against a bar of 13% and 44% for predicting no change", "least_change_taken_as_resolved": "22%"}, "refractive index": {"bar": "missed, with an error in a change of 11%, against a bar of 3.5% and 22% for predicting no change", "least_change_taken_as_resolved": "13%"}, "mean bond length": {"bar": "missed, with an error in a change of 2.7% among films, against a bar of 2% and 22% for predicting no change", "least_change_taken_as_resolved": "4%"}, "mean coordination number": {"bar": "missed, with an error in a change of 13% (15% among films), against a bar of 10% and 69% for predicting no change", "least_change_taken_as_resolved": "17%"}}, "failed": {"Tauc gap, between like materials": "an error in a change of 29%, against a bar of 9% and 24% for predicting no change"}}, "atoms_in_the_cell": {"Ge": 29, "Sb": 8, "Te": 65}, "density_g_per_cm3": 5.401, "youngs_modulus_gpa": 19.856, "mean_coordination": 2.686, "mean_bond_length_angstrom": 2.707, "formation_energy_ev_per_atom": 0.049, "bulk_modulus_gpa": 15.825, "shear_modulus_gpa": 7.691, "failures": [], "structure_from_the_learned_potential": {"cubic_cell_side_angstrom": 15.007, "positions_angstrom": {"Ge": [[3.809, 5.817, 9.237], [10.649, 9.449, 12.239], [4.819, 6.724, 13.9], [0.476, 6.766, 0.188], [8.246, 8.824, 2.838], [14.902, 6.656, 5.132], [6.966, 9.455, 14.161], [11.797, 1.3, 14.342], [12.747, 0.075, 9.2], [9.694, 6.053, 14.698], [2.664, 4.055, 14.751], [2.624, 10.124, 14.432], [6.024, 14.653, 9.314], [13.52, 13.358, 6.172], [13.054, 14.302, 2.295], [13.051, 11.352, 10.274], [9.493, 13.995, 10.791], [1.509, 11.939, 2.687], [5.675, 0.97, 0.239], [11.669, 8.148, 3.762], [10.305, 6.48, 4.951], [11.978, 5.178, 12.071], [0.262, 9.657, 2.79], [10.749, 2.884, 6.821], [6.169, 9.784, 8.005], [4.991, 13.884, 3.197], [3.895, 2.891, 11.571], [12.738, 1.821, 12.13], [10.819, 11.687, 4.101]], "Sb": [[14.673, 12.518, 13.638], [1.987, 0.186, 9.197], [8.583, 14.575, 2.389], [2.561, 8.982, 7.635], [6.577, 6.473, 6.645], [5.664, 12.731, 11.134], [4.144, 2.795, 6.626], [5.7, 2.444, 4.081]], "Te": [[2.19, 6.073, 13.125], [1.918, 8.281, 4.86], [2.524, 12.649, 0.281], [6.02, 8.947, 1.514], [1.713, 2.47, 5.087], [12.679, 5.395, 9.538], [11.65, 12.762, 8.587], [6.846, 14.564, 4.883], [8.602, 11.398, 14.074], [11.924, 3.186, 1.096], [5.591, 9.116, 5.573], [4.326, 11.28, 9.063], [10.492, 8.925, 1.525], [5.509, 4.969, 11.971], [13.383, 7.434, 7.005], [11.507, 1.251, 3.144], [12.483, 10.053, 5.347], [12.385, 8.906, 10.102], [14.014, 0.876, 7.11], [7.038, 3.588, 7.8], [10.932, 1.705, 10.243], [7.892, 0.433, 12.721], [8.514, 10.832, 8.022], [13.99, 10.244, 0.247], [8.42, 14.813, 8.407], [12.002, 7.213, 13.681], [9.938, 14.448, 14.511], [4.611, 5.002, 3.153], [2.62, 1.745, 13.532], [12.018, 12.126, 12.532], [2.369, 8.444, 1.47], [4.23, 14.743, 7.399], [6.142, 1.874, 10.683], [0.286, 4.411, 6.42], [8.073, 6.322, 3.633], [3.498, 12.123, 4.372], [10.963, 13.993, 5.297], [5.228, 4.368, 0.509], [8.45, 11.196, 10.836], [14.413, 14.993, 11.272], [3.753, 5.696, 6.452], [8.304, 10.91, 4.413], [14.122, 0.12, 0.059], [7.994, 7.375, 12.942], [3.058, 14.036, 11.569], [3.725, 1.061, 2.422], [0.529, 10.939, 7.258], [10.062, 4.891, 8.64], [6.322, 13.246, 1.026], [9.646, 7.374, 7.331], [11.732, 12.14, 1.671], [9.75, 4.038, 12.708], [4.662, 9.716, 12.791], [13.641, 6.755, 2.779], [0.167, 14.053, 3.776], [6.135, 7.492, 9.333], [1.58, 7.313, 9.617], [0.52, 9.57, 12.917], [14.153, 3.882, 12.701], [8.445, 3.333, 5.433], [2.221, 3.089, 9.592], [7.778, 2.13, 1.588], [11.817, 4.392, 4.892], [0.607, 11.909, 9.814], [1.001, 4.494, 1.622]]}}, "structure_relaxed_by_dft": {"cubic_cell_side_angstrom": 15.178, "positions_angstrom": {"Ge": [[3.684, 5.897, 9.497], [10.891, 9.907, 12.233], [5.062, 6.802, 14.034], [0.507, 6.832, 0.106], [8.426, 9.017, 2.877], [15.06, 6.634, 5.21], [7.077, 9.591, 14.444], [11.932, 1.229, 14.474], [12.846, 0.165, 9.243], [9.899, 6.029, 14.919], [2.818, 4.204, 14.912], [2.659, 10.208, 14.551], [5.963, 14.806, 9.378], [13.642, 13.472, 6.309], [13.256, 14.387, 2.251], [13.307, 11.558, 10.253], [9.519, 14.214, 10.951], [1.512, 11.985, 2.72], [5.757, 1.12, 0.339], [11.829, 8.133, 3.879], [10.361, 6.542, 5.096], [12.076, 5.242, 12.193], [0.257, 9.697, 2.761], [10.608, 2.884, 6.834], [6.327, 9.87, 8.142], [5.011, 14.053, 3.164], [4.015, 2.922, 11.802], [12.823, 1.872, 12.261], [11.106, 11.731, 4.1]], "Sb": [[14.929, 12.687, 13.715], [1.974, 0.314, 9.321], [8.655, 14.721, 2.363], [2.595, 9.018, 7.606], [6.538, 6.53, 6.863], [5.561, 12.863, 11.201], [4.137, 2.854, 6.702], [5.649, 2.43, 4.141]], "Te": [[2.223, 6.119, 13.225], [1.875, 8.312, 4.829], [2.478, 12.708, 0.295], [6.118, 9.203, 1.64], [1.722, 2.571, 5.161], [12.734, 5.507, 9.662], [11.792, 12.997, 8.636], [6.814, 14.706, 4.896], [8.847, 11.419, 14.261], [12.279, 3.089, 1.053], [5.717, 9.233, 5.711], [4.425, 11.413, 9.035], [10.723, 8.932, 1.593], [5.781, 4.811, 12.31], [13.524, 7.513, 7.021], [11.7, 1.179, 3.087], [12.672, 10.046, 5.462], [12.658, 9.097, 10.151], [14.176, 0.866, 7.148], [7.061, 3.751, 8.108], [10.995, 1.737, 10.359], [7.941, 0.403, 12.849], [8.74, 10.794, 8.164], [14.119, 10.458, 0.116], [8.409, 14.867, 8.546], [11.997, 7.351, 13.715], [10.063, 14.571, 14.688], [4.643, 5.022, 3.272], [2.72, 1.834, 13.791], [12.263, 12.458, 12.492], [2.391, 8.554, 1.418], [4.126, 14.939, 7.471], [6.183, 1.794, 10.829], [0.245, 4.425, 6.551], [8.105, 6.572, 3.787], [3.626, 12.158, 4.267], [11.165, 14.098, 5.247], [5.38, 4.559, 0.64], [8.594, 11.25, 10.969], [14.523, 0.101, 11.319], [3.716, 5.796, 6.772], [8.537, 11.211, 4.299], [14.316, 0.057, 15.165], [7.929, 7.335, 13.36], [3.066, 14.221, 11.679], [3.67, 1.005, 2.39], [0.596, 11.044, 7.231], [10.093, 4.893, 8.814], [6.366, 13.529, 0.958], [9.678, 7.37, 7.535], [11.947, 12.196, 1.599], [9.886, 4.028, 12.906], [4.798, 9.89, 13.008], [13.804, 6.723, 2.868], [0.21, 14.121, 3.753], [6.122, 7.605, 9.525], [1.494, 7.456, 9.63], [0.584, 9.666, 13.017], [14.264, 3.921, 12.852], [8.233, 3.427, 5.602], [2.309, 3.228, 9.831], [7.946, 2.156, 1.673], [11.769, 4.374, 4.98], [0.659, 12.185, 9.729], [1.098, 4.601, 1.582]]}}, "run_times": ["melt and quench on a learned NEP in LAMMPS, and an anneal on PET-MAD-S 1.6, 6 runs (98 to 102 atoms): 860 to 1,334 s each on 4 vCPUs (AMD EPYC, Intel Xeon).", "r²SCAN+rVV10 relaxation in VASP, 5 runs (98 to 102 atoms): 649 to 1,372 s each on 16 vCPUs (AMD EPYC, Intel Xeon).", "r²SCAN response to a field in VASP (98 atoms): 4,376 s on 16 vCPUs (AMD EPYC).", "r²SCAN+rVV10 force constants in VASP (98 atoms): 621 s on 16 vCPUs (Intel Xeon).", "r²SCAN+rVV10 elastic constants in VASP, 5 runs (98 to 102 atoms): 820 to 1,163 s each on 16 vCPUs (AMD EPYC, Intel Xeon).", "HSE06 levels in VASP, 3 runs (98 to 102 atoms): 233 to 368 s each on 16 vCPUs (Intel Xeon).", "r²SCAN optical spectrum in VASP, 3 runs (98 to 102 atoms): 437 to 811 s each on 16 vCPUs (AMD EPYC, Intel Xeon).", "r²SCAN response to a field in VASP, with no result, 2 runs: 121 to 9,859 s each on 16 vCPUs (AMD EPYC)."]}